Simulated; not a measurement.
{"series": "Fluorite oxides with 3 Sc on cation sites and 3 P on cation sites, in a cell of 32 formula units, stress-free", "what_changes": "the host", "about": "These values are gathered from the members' own records, and the series may have further members that aren't given here. A pair of members is compared in the methods that have both. The methods disagree on it if two put it in opposite orders, each by more than any stated margin, and it's otherwise too close to tell if one is within that margin. Signs are counted likewise. A percentage is null where the mean size is within the margin. Agreement between methods doesn't show that they're right.", "quantities": [{"quantity": "the monoclinic (P2₁/c) phase's energy over the polar phase's, in meV per formula unit", "methods_and_checks": ["DFT, from structures that the learned potential PET-MAD proposed. Each semilocal functional has its own relaxations, and any other method is a single point on those of r²SCAN+rVV10. The nearest checks against measurements follow, for r²SCAN+rVV10. The tetragonal phase's energy over the monoclinic's at 0 K, against the heats of that change in hot HfO2 and ZrO2: 28% too high on 2 values (mark 30%); the change is 98% off. This missed our marks. Whether the dopants with which one lab found a high remanent polarisation (Y, La, Sr, Ba, Nd, Sm and Er) favour polar over monoclinic HfO2, at 6.25%, more than those with a low one (Al, Ga, In, Mg, Co and Ni): 42 of 42 pairs go the right way. This met our marks. The order within either group wasn't tested. Which way HfO2's phases move with more Y, Sr, Ba, Mg or Ce, against experiment: 5 of 6 go the right way. This met our marks. The wrong one is Mg's."], "members": [{"member": "Hf0.5Zr0.5O2", "r²SCAN+rVV10": -76.8, "r²SCAN": -96.9, "PBEsol": -84.0, "LDA": -67.6, "HSE06": -111.9}, {"member": "HfO2", "r²SCAN+rVV10": -31.3, "r²SCAN": -42.3, "PBEsol": -54.7, "LDA": -51.4, "HSE06": -51.3}], "agreement": {"margin": 2.0, "all methods": {"on_each_member's_sign": {"agree": 2, "disagree": 0}, "on_each_pair's_order": {"agree": 1, "disagree": 0}}, "r²SCAN against r²SCAN+rVV10": {"on_each_member's_sign": {"agree": 2, "disagree": 0}, "on_each_pair's_order": {"agree": 1, "disagree": 0}, "mean_difference": -15.6, "mean_absolute_difference_as_percent_of_the_mean_size": 28.8, "mean_absolute_difference_in_changes_between_members_as_percent_of_their_mean_size": 20.0}, "PBEsol against r²SCAN+rVV10": {"on_each_member's_sign": {"agree": 2, "disagree": 0}, "on_each_pair's_order": {"agree": 1, "disagree": 0}, "mean_difference": -15.3, "mean_absolute_difference_as_percent_of_the_mean_size": 28.3, "mean_absolute_difference_in_changes_between_members_as_percent_of_their_mean_size": 35.6}, "LDA against r²SCAN+rVV10": {"on_each_member's_sign": {"agree": 2, "disagree": 0}, "on_each_pair's_order": {"agree": 1, "disagree": 0}, "mean_difference": -5.45, "mean_absolute_difference_as_percent_of_the_mean_size": 27.1, "mean_absolute_difference_in_changes_between_members_as_percent_of_their_mean_size": 64.4}, "HSE06 against r²SCAN+rVV10": {"on_each_member's_sign": {"agree": 2, "disagree": 0}, "on_each_pair's_order": {"agree": 1, "disagree": 0}, "mean_difference": -27.6, "mean_absolute_difference_as_percent_of_the_mean_size": 51.0, "mean_absolute_difference_in_changes_between_members_as_percent_of_their_mean_size": 33.2}}}, {"quantity": "the tetragonal (P4₂/nmc) phase's energy over the polar phase's, in meV per formula unit", "methods_and_checks": ["DFT, from structures that the learned potential PET-MAD proposed. Each semilocal functional has its own relaxations, and any other method is a single point on those of r²SCAN+rVV10. The nearest checks against measurements follow, for r²SCAN+rVV10. The tetragonal phase's energy over the monoclinic's at 0 K, against the heats of that change in hot HfO2 and ZrO2: 28% too high on 2 values (mark 30%); the change is 98% off. This missed our marks. Whether the dopants with which one lab found a high remanent polarisation (Y, La, Sr, Ba, Nd, Sm and Er) favour polar over monoclinic HfO2, at 6.25%, more than those with a low one (Al, Ga, In, Mg, Co and Ni): 42 of 42 pairs go the right way. This met our marks. The order within either group wasn't tested. Which way HfO2's phases move with more Y, Sr, Ba, Mg or Ce, against experiment: 5 of 6 go the right way. This met our marks. The wrong one is Mg's."], "members": [{"member": "Hf0.5Zr0.5O2", "note": "Its own record lists a doubt. The cell that is listed as tetragonal is so only on average. It has distorted with the cell's own period, and only 65% of the Hf and Zr that could have eight bonds keep them. An undistorted tetragonal phase would lie higher.", "r²SCAN+rVV10": -143.1, "r²SCAN": -139.5, "PBEsol": -126.1, "LDA": -134.3, "HSE06": -140.6}, {"member": "HfO2", "note": "Its own record lists a doubt. The cell that is listed as tetragonal is so only on average. It has distorted with the cell's own period, and only 65% of the Hf and Zr that could have eight bonds keep them. An undistorted tetragonal phase would lie higher.", "r²SCAN+rVV10": -128.3, "r²SCAN": -123.1, "PBEsol": -118.4, "LDA": -127.5, "HSE06": -125.8}], "agreement": {"margin": 2.0, "all methods": {"on_each_member's_sign": {"agree": 2, "disagree": 0}, "on_each_pair's_order": {"agree": 1, "disagree": 0}}, "r²SCAN against r²SCAN+rVV10": {"on_each_member's_sign": {"agree": 2, "disagree": 0}, "on_each_pair's_order": {"agree": 1, "disagree": 0}, "mean_difference": 4.4, "mean_absolute_difference_as_percent_of_the_mean_size": 3.2, "mean_absolute_difference_in_changes_between_members_as_percent_of_their_mean_size": 10.8}, "PBEsol against r²SCAN+rVV10": {"on_each_member's_sign": {"agree": 2, "disagree": 0}, "on_each_pair's_order": {"agree": 1, "disagree": 0}, "mean_difference": 13.5, "mean_absolute_difference_as_percent_of_the_mean_size": 9.9, "mean_absolute_difference_in_changes_between_members_as_percent_of_their_mean_size": 48.0}, "LDA against r²SCAN+rVV10": {"on_each_member's_sign": {"agree": 2, "disagree": 0}, "on_each_pair's_order": {"agree": 1, "disagree": 0}, "mean_difference": 4.8, "mean_absolute_difference_as_percent_of_the_mean_size": 3.5, "mean_absolute_difference_in_changes_between_members_as_percent_of_their_mean_size": 54.1}, "HSE06 against r²SCAN+rVV10": {"on_each_member's_sign": {"agree": 2, "disagree": 0}, "on_each_pair's_order": {"agree": 1, "disagree": 0}, "mean_difference": 2.5, "mean_absolute_difference_as_percent_of_the_mean_size": 1.8, "mean_absolute_difference_in_changes_between_members_as_percent_of_their_mean_size": 0.0}}}, {"quantity": "the polar phase's gap, in eV", "methods_and_checks": ["DFT, from structures that the learned potential PET-MAD proposed. Each semilocal functional has its own relaxations, and any other method is a single point on those of r²SCAN+rVV10. The gap counts a defect's level. The nearest checks against measurements follow. The HSE06 gap, against a film of Hf0.5Zr0.5O2: 6% too high on 1 value (mark 10%). This met our marks."], "members": [{"member": "Hf0.5Zr0.5O2", "r²SCAN+rVV10": 4.27, "r²SCAN": 4.26, "PBEsol": 3.8, "LDA": 3.83, "HSE06": 5.43}, {"member": "HfO2", "r²SCAN+rVV10": 4.36, "r²SCAN": 4.36, "PBEsol": 3.86, "LDA": 3.88, "HSE06": 5.6}], "agreement": {"margin": 0.03, "all methods": {"on_each_member's_sign": {"agree": 2, "disagree": 0}, "on_each_pair's_order": {"agree": 1, "disagree": 0}}, "r²SCAN against r²SCAN+rVV10": {"on_each_member's_sign": {"agree": 2, "disagree": 0}, "on_each_pair's_order": {"agree": 1, "disagree": 0}, "mean_difference": -0.005, "mean_absolute_difference_as_percent_of_the_mean_size": 0.1, "mean_absolute_difference_in_changes_between_members_as_percent_of_their_mean_size": 11.1}, "PBEsol against r²SCAN+rVV10": {"on_each_member's_sign": {"agree": 2, "disagree": 0}, "on_each_pair's_order": {"agree": 1, "disagree": 0}, "mean_difference": -0.485, "mean_absolute_difference_as_percent_of_the_mean_size": 11.2, "mean_absolute_difference_in_changes_between_members_as_percent_of_their_mean_size": 33.3}, "LDA against r²SCAN+rVV10": {"on_each_member's_sign": {"agree": 2, "disagree": 0}, "on_each_pair's_order": {"agree": 1, "disagree": 0}, "mean_difference": -0.46, "mean_absolute_difference_as_percent_of_the_mean_size": 10.7, "mean_absolute_difference_in_changes_between_members_as_percent_of_their_mean_size": 44.4}, "HSE06 against r²SCAN+rVV10": {"on_each_member's_sign": {"agree": 2, "disagree": 0}, "on_each_pair's_order": {"agree": 1, "disagree": 0}, "mean_difference": 1.2, "mean_absolute_difference_as_percent_of_the_mean_size": 27.8, "mean_absolute_difference_in_changes_between_members_as_percent_of_their_mean_size": 88.9}}}, {"quantity": "the barrier to uniform reversal across the cation planes, in meV per formula unit", "methods_and_checks": ["DFT, from structures that the learned potential PET-MAD proposed. Each semilocal functional has its own relaxations, and any other method is a single point on those of r²SCAN+rVV10. A barrier is its top over the starting state, so it leaves out the larger climb from any lower structure on the way. Barriers have no measured values. The nearest checks against measurements follow, for r²SCAN+rVV10. The steepest slope of a uniform reversal's energy against its polarisation, on the route where it's least, against the coercive fields along c of (111) HfO2 films with Ce, Y or Zr: 7.7 times as large on 5 values (mark 50%). This missed our marks. Films switch by nuclei and moving walls."], "members": [{"member": "Hf0.5Zr0.5O2", "r²SCAN+rVV10": 144.7, "r²SCAN": 149.9, "PBEsol": 147.3, "LDA": 150.9, "HSE06": 163.0}, {"member": "HfO2", "r²SCAN+rVV10": 152.8, "r²SCAN": 164.7, "PBEsol": 152.1, "LDA": 144.6, "HSE06": 178.8}], "agreement": {"margin": 2.0, "all methods": {"on_each_member's_sign": {"agree": 2, "disagree": 0}, "on_each_pair's_order": {"agree": 0, "disagree": 1}}, "r²SCAN against r²SCAN+rVV10": {"on_each_member's_sign": {"agree": 2, "disagree": 0}, "on_each_pair's_order": {"agree": 1, "disagree": 0}, "mean_difference": 8.55, "mean_absolute_difference_as_percent_of_the_mean_size": 5.7, "mean_absolute_difference_in_changes_between_members_as_percent_of_their_mean_size": 82.7}, "PBEsol against r²SCAN+rVV10": {"on_each_member's_sign": {"agree": 2, "disagree": 0}, "on_each_pair's_order": {"agree": 1, "disagree": 0}, "mean_difference": 0.95, "mean_absolute_difference_as_percent_of_the_mean_size": 1.1, "mean_absolute_difference_in_changes_between_members_as_percent_of_their_mean_size": 40.7}, "LDA against r²SCAN+rVV10": {"on_each_member's_sign": {"agree": 2, "disagree": 0}, "on_each_pair's_order": {"agree": 0, "disagree": 1}, "mean_difference": -1.0, "mean_absolute_difference_as_percent_of_the_mean_size": 4.8, "mean_absolute_difference_in_changes_between_members_as_percent_of_their_mean_size": 177.8}, "HSE06 against r²SCAN+rVV10": {"on_each_member's_sign": {"agree": 2, "disagree": 0}, "on_each_pair's_order": {"agree": 1, "disagree": 0}, "mean_difference": 22.2, "mean_absolute_difference_as_percent_of_the_mean_size": 14.9, "mean_absolute_difference_in_changes_between_members_as_percent_of_their_mean_size": 95.1}}}, {"quantity": "the barrier on the lowest free path found, in meV per formula unit", "methods_and_checks": ["DFT, from structures that the learned potential PET-MAD proposed. Each semilocal functional has its own relaxations, and any other method is a single point on those of r²SCAN+rVV10. A barrier is its top over the starting state, so it leaves out the larger climb from any lower structure on the way. On a free path the rows of atoms needn't reverse in step, so its barrier depends on the cell's size. The main method is r²SCAN+rVV10. The other methods have only the saddle that is highest in the main one. Barriers have no measured values. The nearest checks against measurements follow, for r²SCAN+rVV10. The steepest slope of a uniform reversal's energy against its polarisation, on the route where it's least, against the coercive fields along c of (111) HfO2 films with Ce, Y or Zr: 7.7 times as large on 5 values (mark 50%). This missed our marks. Films switch by nuclei and moving walls."]}, {"quantity": "the polarisation that reverses across the cation planes, in μC/cm²", "methods_and_checks": ["DFT, from structures that the learned potential PET-MAD proposed. Each semilocal functional has its own relaxations, and any other method is a single point on those of r²SCAN+rVV10. The nearest checks against measurements follow, for r²SCAN+rVV10. The polarisation by the tetragonal route, against spontaneous ones inferred from Y-doped HfO2 films: 12% off on 3 values (mark 20%). This met our marks. That polarisation, against √3 times the remanent one of (111) HfO2 films with Ce, Y or Zr: 2.1 times as large on 5 values (mark 20%); the changes are 46% off; 2 of 2 go the right way. This missed our marks. A remanent value counts only the part of a film that is polar and switches."], "members": [{"member": "Hf0.5Zr0.5O2", "r²SCAN+rVV10": 82.6, "r²SCAN": 83.0, "PBEsol": 83.7, "LDA": 84.6}, {"member": "HfO2", "r²SCAN+rVV10": 75.7, "r²SCAN": 77.0, "PBEsol": 75.5, "LDA": 75.9}], "agreement": {"margin": 0.3, "all methods": {"on_each_member's_sign": {"agree": 2, "disagree": 0}, "on_each_pair's_order": {"agree": 1, "disagree": 0}}, "r²SCAN against r²SCAN+rVV10": {"on_each_member's_sign": {"agree": 2, "disagree": 0}, "on_each_pair's_order": {"agree": 1, "disagree": 0}, "mean_difference": 0.85, "mean_absolute_difference_as_percent_of_the_mean_size": 1.1, "mean_absolute_difference_in_changes_between_members_as_percent_of_their_mean_size": 13.0}, "PBEsol against r²SCAN+rVV10": {"on_each_member's_sign": {"agree": 2, "disagree": 0}, "on_each_pair's_order": {"agree": 1, "disagree": 0}, "mean_difference": 0.45, "mean_absolute_difference_as_percent_of_the_mean_size": 0.8, "mean_absolute_difference_in_changes_between_members_as_percent_of_their_mean_size": 18.8}, "LDA against r²SCAN+rVV10": {"on_each_member's_sign": {"agree": 2, "disagree": 0}, "on_each_pair's_order": {"agree": 1, "disagree": 0}, "mean_difference": 1.1, "mean_absolute_difference_as_percent_of_the_mean_size": 1.4, "mean_absolute_difference_in_changes_between_members_as_percent_of_their_mean_size": 26.1}}}]}